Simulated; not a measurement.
{"material": "amorphous Ni₅₀B₄₀Ta₁₀", "nominal_atomic_percent": {"B": 40.0, "Ni": 50.0, "Ta": 10.0}, "how_its_cells_were_made": "The learned potential PET-MAD-S 1.6 cooled 6 melts of about 100 atoms (starting temperature 3000 to 3700 K) at 81 to 100 K/ps, with its pressure corrected to DFT's, to 45% of their starting temperature, and then to 300 K in a few ps. VASP, in r²SCAN at one k-point, without spin, then relaxed each glass's atoms and volume at 0 K. So fast a quench leaves more disorder than a real glass has, and the composition may really crystallise or unmix.", "cell": "Number 2 of 6. One cell's values scatter about the glass's.", "atoms_in_the_cell": {"B": 40, "Ni": 50, "Ta": 10}, "structure": {"method": "A learned potential's quench, relaxed in r²SCAN by VASP.", "cubic_cell_side_angstrom": 9.787, "positions_angstrom": {"B": [[1.57, 2.6, 1.46], [5.98, 3.26, 6.08], [6.72, 2.38, 4.79], [5.37, 0.2, 6.76], [7.95, 0.02, 8.98], [2.49, 5.53, 2.25], [9.39, 6.22, 3.32], [0.36, 1.88, 7.41], [7.83, 3.48, 3.71], [8.78, 9.3, 1.92], [9.6, 0.43, 8.43], [8.59, 2.47, 2.49], [2.86, 3.0, 0.32], [5.69, 6.95, 3.82], [8.21, 4.01, 8.74], [2.02, 2.79, 7.4], [5.65, 0.99, 5.25], [2.51, 8.62, 2.16], [7.02, 4.76, 6.31], [7.76, 7.65, 6.9], [5.7, 8.28, 2.65], [1.61, 8.77, 5.84], [3.37, 6.28, 6.28], [5.51, 9.67, 1.62], [7.47, 6.71, 0.26], [1.37, 5.57, 8.57], [7.77, 8.3, 5.19], [4.65, 6.48, 5.11], [3.25, 9.72, 9.01], [0.8, 1.35, 4.17], [2.52, 8.1, 8.78], [3.31, 3.24, 4.35], [5.67, 1.54, 1.61], [0.67, 8.86, 2.22], [5.06, 4.95, 8.74], [7.12, 2.83, 0.04], [0.37, 5.67, 1.75], [5.63, 6.57, 9.42], [5.2, 1.92, 6.97], [5.35, 4.52, 1.79]], "Ni": [[7.81, 1.18, 1.01], [8.15, 5.04, 2.24], [8.77, 1.95, 4.48], [1.42, 7.07, 2.88], [3.53, 3.81, 2.39], [3.51, 1.77, 8.3], [3.99, 5.48, 0.73], [0.81, 6.24, 4.97], [9.19, 7.38, 1.47], [1.96, 4.89, 6.68], [6.7, 4.78, 0.26], [4.87, 2.01, 3.59], [9.2, 5.53, 9.64], [5.03, 5.17, 6.69], [4.0, 8.75, 7.42], [1.35, 2.78, 5.54], [0.32, 1.14, 2.18], [1.73, 6.77, 0.34], [7.09, 5.97, 8.03], [2.4, 1.89, 3.34], [3.1, 4.17, 8.6], [1.52, 9.2, 0.42], [7.62, 7.43, 3.4], [6.55, 8.28, 8.39], [1.59, 9.61, 7.75], [1.75, 7.21, 7.16], [3.01, 5.18, 4.46], [0.42, 0.63, 5.9], [1.78, 9.38, 3.89], [9.21, 9.18, 3.95], [4.88, 3.09, 0.33], [0.42, 3.75, 8.27], [8.39, 5.1, 4.66], [6.01, 6.42, 1.82], [3.18, 7.86, 5.11], [3.8, 6.98, 2.86], [6.3, 3.44, 8.03], [8.38, 1.97, 8.54], [5.61, 8.7, 5.08], [6.7, 6.61, 5.61], [7.17, 8.61, 0.94], [1.26, 1.73, 9.35], [3.75, 3.24, 6.25], [6.68, 3.08, 2.08], [9.55, 8.2, 6.2], [3.75, 6.45, 8.32], [1.6, 4.47, 0.72], [9.26, 3.21, 0.81], [4.1, 9.44, 3.24], [8.33, 3.22, 6.47]], "Ta": [[5.76, 0.78, 9.07], [9.25, 7.95, 8.72], [4.23, 8.14, 0.58], [3.4, 1.04, 1.25], [7.64, 0.37, 6.5], [0.67, 3.98, 3.29], [9.28, 5.63, 6.89], [5.73, 4.56, 4.13], [3.34, 0.79, 5.61], [6.99, 0.43, 3.34]]}}, "density": {"method": "The volume that VASP's r²SCAN gave after the learned potential's quench.", "known_error": "Against 31 measured amorphous metals it was 3% high on average, and its root-mean-square error in a change was 9%.", "g_per_cm3": 9.17}, "resistivity": {"method": "Calculated by the Kubo–Greenwood formula, in r²SCAN without spin, by our plane-wave PAW DFT code, at 500 eV on a shifted 3×3×3 mesh. The formula's delta function is broadened to a half-width of 0.1 eV at 1/e of its height. The conductivity is averaged over the axes. The structure is VASP's relaxed one, with no thermal motion, so the temperature enters only by the Fermi function. Spin–orbit coupling, localisation beyond the cell, and a real sample's impurities, voids and surfaces are left out.", "known_error": "It narrowly missed our bar on 93 measured amorphous metals with under 40% of Mn, Fe and Co. It was about 10% low on average, and the root-mean-square error of the logarithm was 26% (32% among films), against 53% for one constant. By a split made afterwards, the 71 that are based on transition metals give 21% against 28%, with 83% of clearly different pairs in the right order, where our bar is 85%. All ten that measure over 300 µΩ cm came out at 0.4 to 0.7 of that. Only one of the 93 held nitrogen, and none was a boride or phosphide of an early transition metal.", "at_300_k_microohm_cm": 168.0, "at_other_broadenings_microohm_cm": {"0.05 eV": 163.0, "0.2 eV": 171.0, "0.4 eV": 171.0}, "notes_on_the_results": {"cautions": ["Among the checked alloys that were calculated at 100 to 200 µΩ cm, one constant did as well as this method (22%), so a small difference from another such alloy may not be real."]}}, "density_of_states": {"method": "Our sums over the same levels, in r²SCAN without spin, by our plane-wave PAW DFT code, each broadened by exp(−x²/s²) with s = 0.15 eV, and counting both spins.", "known_error": "It wasn't checked against measurements. A measured Sommerfeld coefficient is larger than the bare one, by the electrons' coupling to vibrations and spins.", "at_the_fermi_level_per_ev_and_atom": 0.47}, "run_times": ["r²SCAN ground state and Kubo–Greenwood sums in our DFT code (100 atoms): 138 s on 16 vCPUs (AMD EPYC)."]}